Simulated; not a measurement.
{"formula": "C11H14O2S", "space_group": "P2_1", "property": "spin–orbit splittings at the band edges", "method": {"name": "r²SCAN with spin–orbit coupling", "program": "dft", "known_error": "In our tests on 11 semiconductors with no atom heavier than tellurium, r²SCAN's split-off energies were typically 5% under the measured ones (in Carrier and Wei, arXiv:cond-mat/0403409), while its gaps are usually too narrow, and its spin splittings have had only one test against measurement (Sakano et al., arXiv:1205.3005)."}, "notes": ["The bands, and so the gap, were made self-consistent with spin–orbit coupling, with no atom moved.", "Coordinates of k are in the reciprocal axes of the conventional cell.", "The remaining notes are on the crystal's structure and ground state.", "In a crystal of molecules, the gap in r²SCAN+rVV10 was typically 35 to 45% narrower than by G₀W₀ in our tests."], "structure": {"cell": {"a": 7.378, "b": 5.919, "c": 11.153, "beta": 91.54}, "sites": [["C", "2a", 0.0061, 0, 0.3047], ["C", "2a", 0.0843, 0.1863, 0.3837], ["C", "2a", 0.1188, 0.4086, 0.3188], ["C", "2a", 0.1809, 0.9895, 0.9895], ["C", "2a", 0.2185, 0.1499, 0.9028], ["C", "2a", 0.27, 0.7822, 0.9897], ["C", "2a", 0.3435, 0.1025, 0.8154], ["C", "2a", 0.3974, 0.7364, 0.9029], ["C", "2a", 0.4272, 0.3557, 0.2798], ["C", "2a", 0.4346, 0.8961, 0.8148], ["C", "2a", 0.439, 0.1204, 0.3353], ["H", "2a", 0.0108, 0.7245, 0.5454], ["H", "2a", 0.0446, 0.3607, 0.6419], ["H", "2a", -0.0077, 0.4611, 0.2738], ["H", "2a", 0.1075, 0.5697, 0.7485], ["H", "2a", 0.0841, 1.03, 0.0575], ["H", "2a", 0.1046, 0.9313, 0.2432], ["H", "2a", 0.151, 0.3122, 0.904], ["H", "2a", 0.161, 0.5404, 0.3831], ["H", "2a", 0.2429, 0.6565, 0.0579], ["H", "2a", 0.3709, 0.226, 0.7463], ["H", "2a", 0.3965, -0.0107, 0.2715], ["H", "2a", 0.4247, 0.5868, 0.6287], ["H", "2a", 0.4496, 0.4819, 0.3511], ["H", "2a", 0.4681, 0.5758, 0.9052], ["O", "2a", 0.2497, 0.3914, 0.2279], ["O", "2a", 0.2785, 0.8561, 0.4941], ["S", "2a", 0.2934, 0.1025, 0.463]], "relaxed_in": "r²SCAN+rVV10", "starting_structure": "a measured one from the Crystallography Open Database"}, "values": {"r²SCAN_gap_without_the_coupling_eV": 3.98, "r²SCAN_gap_with_the_coupling_eV": 3.98, "valence_top_at": "near k = (0, 0, 0.33)", "conduction_bottom_at": "zone-boundary point k = (0.5, 0, 0)", "valence_spin_splitting_meV": 0, "valence_spin_splitting_coefficient_α_eV_Å": "under 0.05", "conduction_spin_splitting_meV": 0, "conduction_spin_splitting_coefficient_α_eV_Å": "under 0.05"}, "ground_state": {"method": "r²SCAN+rVV10", "program": "dft", "energy_above_hull_meV_per_atom": 177, "magnetic_order": "none"}, "notes_on_the_results": {"notes": ["Without the coupling, neither edge is a threefold level that lies clear of the other bands, so no split-off energy is given.", "Spins at the valence edge: the band's two branches lie within 1 meV of each other. Near the zone-boundary point k = (0, 0, 0.5) they have no splitting that is linear in k, or one with a coefficient under 0.05 eV Å. The fit gives about 0.005, which is too small to be resolved here.", "Spins at the conduction edge: the band's two branches lie within 1 meV of each other. Near the zone-boundary point k = (0.5, 0, 0) they have no splitting that is linear in k, or one with a coefficient under 0.05 eV Å.", "The remaining notes are on the crystal's structure and ground state.", "Its volume ends 6% smaller than in the measured structure from which it began. The calculation leaves out thermal and zero-point expansion."]}, "run_times": {"this_property": ["r²SCAN single point, 2 runs (56 atoms): 7 s (18 k-points) and 20 s (80 k-points) on 16 vCPUs (AMD EPYC).", "r²SCAN single point with band energies, 2 runs (56 atoms, 18 k-points): 14 s (bands at 20 k-points) and 25 s (bands at 72 k-points) on 16 vCPUs (AMD EPYC).", "r²SCAN+SOC single point with band energies (56 atoms, 18 k-points, with a search for the band edges over many further k-points): 99 s on 16 vCPUs (AMD EPYC).", "Together these used 44 vCPU-minutes."]}}